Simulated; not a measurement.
{"formula": "FrPd2S3", "space_group": "R-3m", "property": "relaxed structure and formation energy", "method": {"name": "r²SCAN+rVV10", "program": "dft", "known_error": "On compounds with a large volume per atom in our tests, it missed measured formation enthalpies by 0.06 eV per atom and volumes by 1.7% on average."}, "notes": ["A learned potential took the relaxation's first steps, and DFT finished it. No distortion of lower symmetry was looked for, except any that an order of spins or orbitals brings, so the crystal may be unstable against one.", "The values with spin–orbit coupling rest on a further run, with no atom moved. All the others leave it out.", "The hull is built from a list of measured and predicted phases of these elements, in the same method. Most of those were relaxed by a learned potential and then loosely by DFT, which in a few left the potential's cell as it was.", "A label such as Pd1 counts that element's sites, in the structure's order.", "Our list of phases has no other structure of this formula, so none was compared.", "Nearly all the compounds of Fr from which the hull is built are copies of like elements' compounds, so a missing competing phase is likelier than usual.", "Francium has no stable isotope, so this crystal is radioactive.", "The gap in r²SCAN+rVV10 is typically 20 to 30% too narrow, by our tests."], "values": {"formation_energy_eV_per_atom": -0.733, "energy_above_hull_meV_per_atom": 4, "band_gap_eV": 1.17, "gap_is_direct": false, "least_direct_gap_eV": 1.18, "density_g_per_cm3": 5.79, "volume_Å3_per_atom": 25.43, "magnetic_order": "none", "formation_energy_with_spin_orbit_eV_per_atom": -0.734, "band_gap_with_spin_orbit_eV": 1.09, "least_direct_gap_with_spin_orbit_eV": 1.12, "dimensions_of_bonding": 3, "is_polar": false, "nearest_neighbours_Å": {"Pd–S": 2.34, "Fr–Pd": 3.6}, "neighbours": {"Fr": "3 Pd at 3.60 Å, 9 S (3 at 3.65 and 6 at 3.91 Å) and 3 Fr at 4.23 Å [3 more S at 4.64 Å]", "Pd1": "6 S at 2.40 Å [PdS₆ octahedron, angles 84 to 96°]", "Pd2": "4 S at 2.34 Å, 6 Pd at 3.50 Å and 2 Fr at 3.60 Å", "S": "3 Pd (2 at 2.34 and 1 at 2.40 Å) and 3 Fr (1 at 3.65 and 2 at 3.91 Å)"}, "lowest_mixture_of_other_formulas": [{"formula": "Fr2Pd3S4", "space_group": "Fmmm", "share_of_atoms": 0.75, "formation_energy_eV_per_atom": -0.868, "structure_is_by_analogy": true}, {"formula": "PdS2", "space_group": "Pbca", "share_of_atoms": 0.25, "formation_energy_eV_per_atom": -0.343, "structure_is_from": "the Materials Project"}], "energy_above_that_mixture_meV_per_atom": 4}, "structure": {"cell": {"a": 6.993, "c": 21.618}, "sites": [["Fr", "6c", 0, 0, 0.1956], ["Pd", "3a", 0, 0, 0], ["Pd", "9e", 0.5, 0, 0], ["S", "18h", 0.1631, 0.8369, 0.6101]], "relaxed_in": "r²SCAN+rVV10", "before_relaxation": {"source": "a guess, made by putting other elements into another crystal's structure, with its cell estimated from like compounds, by learned potentials and a fit to DFT's volumes", "space_group": "R-3m", "cell": {"a": 7.103, "c": 21.441}, "sites": [["Fr", "6c", 0, 0, 0.1935], ["Pd", "3a", 0, 0, 0], ["Pd", "9e", 0.5, 0, 0], ["S", "18h", 0.1625, 0.8375, 0.6099]]}}, "notes_on_the_results": {"notes": ["Through its 6 S, Pd1 shares edges with 6 Pd. Through its 4 S, Pd2 shares edges with 2 Pd, and corners with 4 Pd (Pd–S–Pd 97°). That count leaves out Fr.", "The formation energy is relative to bcc Fr (a calculated form, as the solid has never been made), fcc Pd (ferromagnetic in r²SCAN+rVV10, unlike the real metal; the moments lower that metal by about 10 meV per Pd atom) and orthorhombic S₈.", "The relaxed crystal is itself among the listed phases, one built by analogy with a form of CsPd₂S₃.", "No moments survive from a start with parallel spins.", "The band gap is indirect, from the zone-boundary point k = (0.5, 0, 0.5) to the zone-boundary point k = (0, 0.5, 1). The least direct gap lies at the zone-boundary point k = (0, 0.5, 1). Here k is in the reciprocal axes of the conventional cell."]}, "run_times": {"relaxation_and_ground_state": ["The learned potential PET-MAD, first guess at the structure, which DFT may not use (12 atoms): 14 s on 4 vCPUs (AMD EPYC).", "r²SCAN+rVV10 single point, 3 runs (12 atoms): from 30 s (25 k-points) to 1.8 min (162 k-points) on 4 vCPUs (Intel Xeon), summing to 3.6 min.", "r²SCAN+rVV10 relaxation (12 atoms, 50 k-points, 5 steps): 53 s on 16 vCPUs (Intel Xeon).", "r²SCAN+rVV10 single point with band energies, 2 runs (12 atoms, 50 k-points): 24 s (bands at 41 k-points) and 24 s (bands at 46 k-points) on 16 vCPUs (Intel Xeon).", "r²SCAN+rVV10 single point with band energies (12 atoms, 50 k-points, bands at 30 k-points): 47 s on 4 vCPUs (Intel Xeon).", "r²SCAN+rVV10+SOC single point with band energies (12 atoms, 25 k-points, bands at 7 k-points): 48 s on 16 vCPUs (Intel Xeon).", "Together these used 58 vCPU-minutes."]}}